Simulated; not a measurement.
{"material": "amorphous Ti₈₆Ta₁₄ oxide", "nominal_atomic_percent": {"O": 67.43, "Ta": 4.56, "Ti": 28.01}, "how_its_cells_were_made": "The learned potential PET-MAD-S 1.6 cooled 6 melts of about 99 atoms (starting temperature 2800 to 3400 K) at 61 to 75 K/ps, with its pressure corrected to DFT's, to 45% of their starting temperature, and then to 300 K in a few ps. VASP, in r²SCAN+rVV10 without spin, then relaxed each glass's atoms and volume at 0 K. Springs kept the hot anions from pairing. So fast a quench leaves more disorder than a real glass has, and the composition may really crystallise or unmix.", "cell": "Number 6 of 6. One cell's values scatter about the glass's.", "atoms_in_the_cell": {"O": 66, "Ta": 4, "Ti": 28}, "structure": {"method": "A learned potential's quench, last relaxed in r²SCAN+rVV10 by our DFT code.", "cubic_cell_side_angstrom": 10.403, "positions_angstrom": {"O": [[7.2, 4.58, 2.36], [6.84, 0.16, 3.63], [9.04, 6.74, 2.22], [7.56, 9.59, 6.0], [6.48, 3.38, 10.26], [10.4, 6.82, 6.31], [4.26, 5.31, 9.61], [6.46, 4.99, 8.02], [1.75, 0.23, 9.51], [2.42, 9.08, 7.06], [3.82, 8.16, 2.29], [10.02, 8.91, 7.91], [2.15, 4.05, 9.4], [5.8, 1.9, 8.4], [4.42, 4.96, 4.56], [0.26, 7.39, 10.22], [6.2, 2.83, 3.95], [8.62, 2.18, 1.5], [8.56, 3.56, 6.85], [2.1, 6.73, 7.98], [0.81, 5.8, 3.41], [2.03, 5.41, 1.15], [9.1, 4.62, 4.39], [6.85, 5.16, 5.08], [9.16, 0.11, 2.75], [5.9, 1.5, 1.76], [7.66, 5.74, 10.3], [1.53, 0.03, 1.74], [3.54, 2.16, 5.01], [5.62, 7.53, 10.08], [2.27, 5.78, 5.62], [9.88, 4.67, 0.88], [2.7, 8.5, 9.92], [8.45, 7.27, 4.79], [3.29, 1.27, 7.91], [3.92, 3.82, 7.12], [8.79, 1.05, 7.85], [8.73, 3.32, 9.39], [0.64, 2.52, 8.27], [0.09, 5.18, 8.5], [1.24, 8.1, 1.98], [3.98, 0.1, 3.15], [6.71, 7.48, 6.88], [5.05, 9.27, 8.07], [5.29, 0.57, 5.75], [6.5, 9.14, 1.36], [9.83, 9.32, 5.28], [8.71, 6.75, 8.0], [3.97, 3.44, 2.29], [1.75, 0.2, 4.26], [4.37, 6.3, 7.06], [0.85, 2.33, 0.39], [0.87, 1.07, 6.21], [7.59, 8.73, 9.0], [6.37, 7.03, 3.18], [8.77, 1.76, 5.1], [7.21, 0.54, 10.2], [4.52, 8.23, 5.39], [6.21, 3.14, 6.41], [3.73, 2.54, 10.35], [9.85, 10.1, 0.13], [4.55, 0.08, 10.12], [2.03, 8.28, 4.66], [0.83, 2.32, 3.16], [4.83, 5.6, 1.6], [0.78, 3.5, 5.67]], "Ta": [[5.38, 7.46, 1.7], [0.49, 5.35, 5.17], [0.42, 6.38, 1.61], [7.02, 6.65, 8.87]], "Ti": [[1.73, 2.06, 4.77], [9.86, 2.18, 6.91], [5.18, 1.14, 3.89], [7.12, 3.27, 8.27], [6.08, 9.44, 9.92], [5.76, 9.04, 6.38], [3.18, 5.19, 8.23], [0.07, 3.84, 9.68], [5.42, 1.82, 10.38], [7.97, 6.09, 3.54], [7.7, 3.49, 5.1], [8.5, 0.07, 4.53], [1.13, 9.16, 0.33], [0.26, 6.94, 8.33], [5.27, 4.34, 3.09], [3.25, 9.71, 8.72], [2.49, 9.32, 3.05], [8.01, 3.97, 0.85], [2.18, 2.03, 9.3], [3.02, 7.4, 6.16], [5.28, 4.95, 6.15], [4.59, 2.01, 6.8], [7.5, 0.52, 1.76], [3.47, 4.44, 0.69], [0.1, 1.4, 1.81], [8.59, 7.96, 6.41], [1.14, 9.64, 5.73], [8.96, 10.0, 8.95]]}}, "density": {"method": "The volume that VASP's r²SCAN+rVV10 gave after the learned potential's quench.", "known_error": "It was 4% from the measured density (root mean square) in 45 oxide glasses and dense films.", "g_per_cm3": 4.6}, "thermal_conductivity": {"method": "Calculated by the harmonic theory of Allen and Feldman, in r²SCAN+rVV10 without spin, by our plane-wave PAW DFT code. That relaxed the cell's atoms again at its volume, to 0.003 eV/Å, and found its force constants by perturbation theory, at 500 eV and Γ. They were interpolated to 4×4×4 wavevectors, with the long-ranged forces of the Born charges. A mode's diffusivity sums its couplings to the others by the heat flux, and we gave that sum's delta function a Gaussian's standard deviation of 1.3 meV, which is four spacings of the lower half of the modes. The modes have Bose–Einstein statistics, and the structure is frozen at every temperature. Anharmonicity, the long free paths of sound waves, any electrons' heat and a film's interfaces are left out.", "known_error": "It usually reads low, and it failed its check on films. For about 55 bulk oxide glasses at room temperature, it gave a median 0.8 of the measured value, and 0.65 to 1.1 for eight in ten. About a quarter of those were measured as diffusivities, which we multiplied by our own heat capacities. For 19 oxide and nitride films the median was 0.8 too, but that range was 0.5 to 1.6, and it predicted the changes between one laboratory's films no better than assuming none. In–Zn and In–Ga–Zn oxides read 0.45 to 0.75, and no oxide of Hf or Zr could be checked. Other temperatures are nearly unchecked, and the cold values can be much lower still, as Si₃N₄'s was at 100 K.", "at_300_k_w_per_m_k": 1.11, "along_x_y_and_z_at_300_k_w_per_m_k": [1.16, 1.03, 1.15], "by_temperature_w_per_m_k": {"100 K": 0.483, "150 K": 0.722, "200 K": 0.897, "250 K": 1.02, "300 K": 1.11, "400 K": 1.22, "500 K": 1.29, "600 K": 1.32}}, "dielectric_response": {"method": "Perturbation theory in r²SCAN+rVV10 by our DFT code, on a shifted 2×2×2 mesh, with the ions' part from the harmonic modes at Γ. One soft mode can dominate that part in a cell.", "known_error": "These weren't themselves checked against measurements. In 356 oxide cells both constants were a median 2% above those of a method in VASP, whose static constant erred by about 25% against measured oxides. That one was 1.6 to 1.8 times too high for five of nine films with much La or Zr, and only 0.4 to 0.6 of the four highest measured constants, those of Nb₂O₅, SrTa₂O₆, LaLuO₃ and a bismuth borate.", "electronic_dielectric_constant": 5.58, "static_dielectric_constant": 31.6, "mean_born_charges_e": {"O": -2.7, "Ta": 6.84, "Ti": 5.4}}, "run_times": ["r²SCAN+rVV10 relaxation, perturbation theory with a field and Allen–Feldman sums in our DFT code (98 atoms): 478 s on 16 vCPUs (AMD EPYC)."]}